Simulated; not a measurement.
{"material": "amorphous Sr₀.₅Ta₀.₅O₁.₀₇N₀.₄₆ on 4H-SiC", "family": "amorphous insulators on GaN and silicon carbide", "design": {"channel": "4H-SiC", "host": "Ta", "guest": "Sr", "share": 0.5, "nitrogen": 0.3}, "what": "one cell of amorphous Sr₀.₅Ta₀.₅O₁.₀₇N₀.₄₆", "formula": "Sr20Ta20N18O43", "method": "Quenched from the melt with the learned potential PET-MAD, which also gave the vibrations, and relaxed with its cell in r²SCAN (our DFT code). The gap with vibrations is from one snapshot, so its difference from the gap at rest is noisy. A gap is at Γ. It passes over one filled level for every 20 anions, and up to as many empty ones that are spread over fewer than ten atoms. The optical permittivity is from r²SCAN in VASP.", "check_against_measurements": {"summary": "Barriers for holes were compared with 18 photoemission values from three groups, mostly of simple oxides on GaN. A change of insulator within one group's values was 0.63 eV off, against 1.03 eV for predicting no change, but among the metal oxides alone it was hardly better than predicting no change. Barriers for electrons failed the same check (1.6 eV off, no better than no change), and oxynitrides, the interface's own dipole and the other properties are unchecked.", "properties": {"barrier for holes": {"bar": "missed, with an error in a change of 0.63 eV, where 0.5 was allowed and predicting no change gives 1.03", "least_change_taken_as_resolved": "0.65 eV"}}, "failed": {"barrier for electrons": "an error in a change of 1.63 eV, against a bar of 0.50 and 1.60 for predicting no change"}}, "known_limit": "Against 12 measured cases on GaN and SiC, ten of this method's conduction edges were within about 0.8 eV, as often high as low. MgO's was about 3 eV too low, and that of an oxide of Al and Ti 1.5 eV too high. So a change in the barrier for electrons between insulators was no better than predicting none.", "caveats": ["By our own rule, a cell is partly crystallised if its cations' strongest Bragg peak is over half a perfect crystal's. Glassy ones have 0.15 to 0.4 of it, and some lie between.", "The hybrid's gaps of these glasses can miss those of real films by about 2 eV either way. Silica's is 9.9 eV against a measured 8.9 (Afanas'ev and Stesmans, 2000), and MgO's barriers on GaN are 2.3 eV for holes and 0.1 for electrons, against a measured 1.2 and 2.8 (Supardan and colleagues, 2019)."], "quench_ps": 13.8, "partly_crystallised": false, "density_g_cm3": 5.947, "optical_permittivity_zz": 3.911, "gap_ev": {"r2scan": 3.35, "hse06": 4.153, "dielectric_dependent_pbe0": 4.932, "dielectric_dependent_pbe0_with_vibrations": 4.714}, "cations": {"Sr": {"anions_around": 6.05, "median_bond_angstrom": 2.566}, "Ta": {"anions_around": 4.6, "median_bond_angstrom": 1.925}}, "largest_force_left_ev_angstrom": 0.055, "structure_from_learned_potential": {"lattice_angstrom": [[12.04, 0.0, 0.0], [0.0, 12.04, 0.0], [0.0, 0.0, 12.04]], "sites_fractional": [["O", 0.1049, 0.5323, 0.9586], ["Sr", 0.7428, 0.1534, 0.7718], ["Sr", 0.6317, 0.8727, 0.912], ["Sr", 0.4973, 0.8809, 0.2049], ["O", 0.2758, 0.4617, 0.4079], ["O", 0.9048, 0.0634, 0.8394], ["O", 0.6099, 0.444, 0.4439], ["Sr", 0.4567, 0.5632, 0.3678], ["Sr", 0.0469, 0.9193, 0.1507], ["Ta", 0.2639, 0.5632, 0.9921], ["O", 0.4019, 0.1744, 0.9557], ["N", 0.1767, 0.3336, 0.964], ["Sr", 0.0849, 0.1328, 0.9014], ["Ta", 0.943, 0.6134, 0.223], ["O", 0.9837, 0.8051, 0.7471], ["O", 0.5074, 0.672, 0.1931], ["O", 0.8766, 0.0322, 0.1513], ["O", 0.7607, 0.2025, 0.1331], ["Sr", 0.3104, 0.4896, 0.6089], ["N", 0.3132, 0.1247, 0.5586], ["Ta", 0.5226, 0.544, 0.1064], ["Sr", 0.4315, 0.0409, 0.7234], ["O", 0.111, 0.8668, 0.5235], ["O", 0.5302, 0.2149, 0.1369], ["N", 0.9794, 0.2669, 0.0602], ["Ta", 0.9232, 0.9086, 0.851], ["O", 0.8458, 0.3259, 0.7951], ["Ta", 0.6612, 0.1252, 0.4885], ["O", 0.9488, 0.8684, 0.3269], ["Sr", 0.991, 0.7108, 0.5551], ["N", 0.3012, 0.1906, 0.3075], ["O", 0.1094, 0.0793, 0.6943], ["Ta", 0.7148, 0.8967, 0.5991], ["O", 0.8856, 0.5258, 0.5806], ["O", 0.252, 0.7186, 0.9737], ["N", 0.6843, 0.4639, 0.6706], ["N", 0.7162, 0.2422, 0.5762], ["Sr", 0.7925, 0.3665, 0.9968], ["O", 0.2907, 0.6854, 0.6676], ["O", 0.4963, 0.4362, 0.2126], ["N", 0.5276, 0.2095, 0.4485], ["Ta", 0.1785, 0.1903, 0.6133], ["Ta", 0.8448, 0.4639, 0.7268], ["O", 0.2693, 0.5071, 0.8226], ["Ta", 0.1466, 0.2233, 0.3303], ["N", 0.1123, 0.3534, 0.2429], ["Sr", 0.6977, 0.6138, 0.5229], ["O", 0.598, 0.0197, 0.5932], ["O", 0.7012, 0.9011, 0.2682], ["Sr", 0.9497, 0.6549, 0.9443], ["O", 0.6964, 0.116, 0.329], ["N", 0.6174, 0.0116, 0.0769], ["Ta", 0.6041, 0.3626, 0.5782], ["N", 0.806, 0.6591, 0.2994], ["O", 0.0113, 0.4774, 0.7624], ["N", 0.0905, 0.2325, 0.4849], ["O", 0.8053, 0.5568, 0.844], ["N", 0.0462, 0.5768, 0.3443], ["N", 0.2309, 0.5177, 0.1415], ["Sr", 0.3995, 0.3362, 0.8452], ["N", 0.421, 0.5134, 0.9857], ["N", 0.801, 0.7955, 0.5039], ["O", 0.6592, 0.5251, 0.0398], ["O", 0.4679, 0.3606, 0.6584], ["O", 0.0548, 0.9255, 0.9359], ["Sr", 0.9584, 0.3996, 0.4381], ["Ta", 0.9251, 0.1969, 0.1912], ["Ta", 0.7235, 0.05, 0.183], ["Ta", 0.8097, 0.811, 0.3442], ["N", 0.9403, 0.4972, 0.1118], ["Sr", 0.601, 0.5497, 0.8397], ["Ta", 0.3069, 0.8693, 0.985], ["O", 0.5806, 0.056, 0.8557], ["Sr", 0.2815, 0.8441, 0.442], ["O", 0.9945, 0.7267, 0.134], ["Sr", 0.3502, 0.2966, 0.1343], ["O", 0.6, 0.7906, 0.6077], ["O", 0.2529, 0.9305, 0.1122], ["Sr", 0.6443, 0.309, 0.2772], ["Ta", 0.1982, 0.545, 0.3017], ["O", 0.2929, 0.956, 0.8583], ["Sr", 0.1764, 0.8729, 0.7113], ["N", 0.0488, 0.1147, 0.2682], ["O", 0.505, 0.7204, 0.8006], ["O", 0.4205, 0.9791, 0.3698], ["O", 0.8317, 0.8309, 0.9467], ["O", 0.4535, 0.8493, 0.0125], ["O", 0.7913, 0.0181, 0.5142], ["Ta", 0.1418, 0.4146, 0.8285], ["O", 0.6217, 0.2707, 0.9201], ["O", 0.3849, 0.8772, 0.6216], ["O", 0.2794, 0.6744, 0.3295], ["Ta", 0.5507, 0.1499, 0.9933], ["Ta", 0.0716, 0.3996, 0.0903], ["Sr", 0.9908, 0.0152, 0.4689], ["N", 0.2018, 0.3132, 0.7159], ["O", 0.7687, 0.9102, 0.7411], ["Ta", 0.4396, 0.7356, 0.6606], ["O", 0.4738, 0.6173, 0.5589], ["O", 0.8696, 0.2961, 0.2968], ["Ta", 0.3936, 0.1254, 0.4187]]}, "structure_after_r2scan": {"lattice_angstrom": [[12.383, 0.317, 0.04], [0.317, 12.119, -0.224], [0.04, -0.224, 11.755]], "sites_fractional": [["O", 0.1156, 0.5242, 0.9797], ["Sr", 0.7399, 0.1488, 0.7701], ["Sr", 0.6361, 0.8664, 0.9083], ["Sr", 0.5111, 0.8815, 0.2077], ["O", 0.2807, 0.4777, 0.41], ["O", 0.9019, 0.0539, 0.8283], ["O", 0.6101, 0.4468, 0.4379], ["Sr", 0.4542, 0.5719, 0.3699], ["Sr", 0.0488, 0.905, 0.1499], ["Ta", 0.2653, 0.5732, 0.9967], ["O", 0.4094, 0.1773, 0.9459], ["N", 0.1579, 0.3145, 0.9529], ["Sr", 0.0733, 0.1232, 0.8971], ["Ta", 0.9494, 0.6127, 0.2182], ["O", 0.9858, 0.794, 0.7421], ["O", 0.5037, 0.6734, 0.195], ["O", 0.8782, 0.0204, 0.1529], ["O", 0.7619, 0.1947, 0.1342], ["Sr", 0.3139, 0.4997, 0.6177], ["N", 0.3182, 0.1273, 0.562], ["Ta", 0.513, 0.5427, 0.1041], ["Sr", 0.4234, 0.0389, 0.7361], ["O", 0.1088, 0.8796, 0.5302], ["O", 0.5251, 0.2137, 0.1392], ["N", 0.969, 0.255, 0.0577], ["Ta", 0.9205, 0.9004, 0.8474], ["O", 0.8461, 0.3207, 0.7865], ["Ta", 0.6509, 0.1247, 0.4889], ["O", 0.9514, 0.8599, 0.3377], ["Sr", 0.9959, 0.7224, 0.536], ["N", 0.3009, 0.1811, 0.3037], ["O", 0.1137, 0.0949, 0.6901], ["Ta", 0.7065, 0.8963, 0.5973], ["O", 0.8932, 0.5215, 0.5834], ["O", 0.255, 0.7268, 0.9721], ["N", 0.6921, 0.4635, 0.661], ["N", 0.7089, 0.2393, 0.5753], ["Sr", 0.7897, 0.365, 0.9953], ["O", 0.3013, 0.6904, 0.6916], ["O", 0.4923, 0.438, 0.2112], ["N", 0.5215, 0.2216, 0.4538], ["Ta", 0.1814, 0.1982, 0.6066], ["Ta", 0.8412, 0.4597, 0.7251], ["O", 0.2605, 0.5039, 0.8298], ["Ta", 0.1477, 0.2119, 0.3171], ["N", 0.125, 0.3443, 0.2303], ["Sr", 0.7051, 0.6113, 0.5169], ["O", 0.5937, 0.0265, 0.5982], ["O", 0.707, 0.9001, 0.2632], ["Sr", 0.9493, 0.642, 0.9319], ["O", 0.6857, 0.1167, 0.3258], ["N", 0.6222, 0.0114, 0.0735], ["Ta", 0.6045, 0.3676, 0.5735], ["N", 0.8138, 0.6618, 0.2933], ["O", 0.0011, 0.4777, 0.7868], ["N", 0.0945, 0.2317, 0.474], ["O", 0.7939, 0.5514, 0.8481], ["N", 0.0518, 0.5834, 0.3423], ["N", 0.2599, 0.5419, 0.1549], ["Sr", 0.3922, 0.3369, 0.8409], ["N", 0.4174, 0.5131, 0.9768], ["N", 0.7965, 0.79, 0.5043], ["O", 0.6462, 0.5146, 0.0373], ["O", 0.4803, 0.3857, 0.6712], ["O", 0.0485, 0.9195, 0.9326], ["Sr", 0.9719, 0.4054, 0.4264], ["Ta", 0.9226, 0.1799, 0.1882], ["Ta", 0.7251, 0.0451, 0.1809], ["Ta", 0.8132, 0.8126, 0.3445], ["N", 0.9383, 0.4879, 0.1138], ["Sr", 0.5908, 0.5423, 0.8308], ["Ta", 0.31, 0.8723, 0.9937], ["O", 0.5818, 0.0493, 0.852], ["Sr", 0.2776, 0.8814, 0.4406], ["O", 0.9967, 0.7171, 0.1231], ["Sr", 0.35, 0.3041, 0.144], ["O", 0.5948, 0.797, 0.6048], ["O", 0.2514, 0.9253, 0.1281], ["Sr", 0.6389, 0.3078, 0.2733], ["Ta", 0.2067, 0.5692, 0.3097], ["O", 0.2829, 0.9607, 0.8699], ["Sr", 0.1749, 0.8652, 0.7219], ["N", 0.0532, 0.1034, 0.2578], ["O", 0.5118, 0.7271, 0.8042], ["O", 0.4387, 0.9882, 0.3764], ["O", 0.8349, 0.8261, 0.9451], ["O", 0.4552, 0.8584, 0.0149], ["O", 0.7795, 0.0108, 0.505], ["Ta", 0.1371, 0.4141, 0.8305], ["O", 0.6297, 0.2611, 0.9225], ["O", 0.3762, 0.8783, 0.6238], ["O", 0.2726, 0.6972, 0.3551], ["Ta", 0.5539, 0.1488, 0.9904], ["Ta", 0.0608, 0.3775, 0.085], ["Sr", 0.9847, 0.0258, 0.4757], ["N", 0.2025, 0.3297, 0.7002], ["O", 0.7678, 0.9054, 0.7388], ["Ta", 0.4407, 0.7403, 0.6654], ["O", 0.4773, 0.6179, 0.5651], ["O", 0.8784, 0.2788, 0.3053], ["Ta", 0.3974, 0.1334, 0.4211]]}, "run_times": ["r²SCAN and HSE06 on the channel's crystal in our DFT code (8 atoms): 8 s on 16 vCPUs (Intel Xeon).", "melt, quench and vibrations of the glass with PET-MAD, 6 runs (101 atoms): 1,736 to 1,939 s each on 4 vCPUs (AMD EPYC).", "r²SCAN relaxation of the glass in our DFT code, 6 runs (101 atoms): 140 to 644 s each on 16 vCPUs (AMD EPYC, Intel Xeon).", "levels of the glass in our DFT code, once with HSE06 and twice with dielectric-dependent PBE0, 6 runs (101 atoms): 223 to 635 s each on 16 vCPUs (AMD EPYC, Intel Xeon).", "melt and quench of the insulator on the channel with PET-MAD, 10 runs (274 atoms): 1,279 to 1,775 s each on 16 vCPUs (AMD EPYC).", "r²SCAN relaxation of the stack in our DFT code, 10 runs (370 atoms): 214 to 928 s each on 16 vCPUs (AMD EPYC, Intel Xeon)."]}